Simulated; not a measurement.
{"formula": "Pb2CrO5", "space_group": "C2/m", "property": "Bader charges", "method": {"name": "r²SCAN, with Bader's analysis of the density", "program": "our DFT code", "known_error": "In our tests on over 100 crystals, our DFT code's and VASP's mean charges of an element differed by 0.01 e in the median, and by about 0.3 e at most, in perchlorates, where our DFT code's match a calculation with all the electrons."}, "notes": ["Sites are numbered by element in the order of the structure's list, and are given only where an element's atoms differ by 0.05 e or more.", "A Bader charge is not an oxidation state: in a salt it's usually smaller, and in an alloy it also counts how the atoms share the space.", "Our own script averages the atoms' charges, and gives any maximum of the density on a bond between two like atoms of a non-metal or metalloid to those atoms.", "The values leave out spin–orbit coupling.", "The remaining notes are on the crystal's structure and ground state.", "The gap in r²SCAN is typically 20 to 30% too narrow, by our tests."], "values": {"mean_charges_e": {"Pb": 1.46, "Cr": 2.17, "O": -1.02}, "charges_of_unlike_sites_e": {"O1": -1.23, "O2": -0.98, "O3": -0.98, "O4": -0.95}, "mean_basin_volumes_Å3": {"Pb": 22.4, "Cr": 7.2, "O": 15.6}}, "structure": {"cell": {"a": 13.994, "b": 5.705, "c": 7.16, "beta": 114.59}, "sites": [["Pb", "4i", 0.0197, 0, 0.2656], ["Pb", "4i", 0.3576, 0, 0.8897], ["Cr", "4i", 0.3298, 0, 0.3394], ["O", "4g", 0, 0.2478, 0], ["O", "4i", 0.2044, 0, 0.2944], ["O", "4i", 0.403, 0, 0.5897], ["O", "8j", 0.1458, 0.2681, 0.7692]], "relaxed_in": "r²SCAN", "starting_structure": "a measured one from the Crystallography Open Database"}, "ground_state": {"method": "r²SCAN", "program": "our DFT code", "energy_above_hull_meV_per_atom": 0, "magnetic_order": "none"}, "run_times": {"this_property": ["Our DFT code, r²SCAN single point with Bader charges (16 atoms, 160 k-points): 10 s on 16 vCPUs (AMD EPYC)."]}}